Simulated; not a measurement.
{"formula": "BaSrAg2Te2F2", "space_group": "P4mm", "property": "electronic permittivity and Born charges", "method": {"name": "HSE06 perturbation theory, with the ions held, on the structure from r²SCAN", "program": "dft", "known_error": "In our tests of HSE06 on 19 crystals without moments, the electronic permittivity was typically 2% from the measured one, and at worst 35% too low."}, "notes": ["The indices and the reflectance, at normal incidence, hold well below the gap and above the vibrations, and the polarisability is by Clausius and Mossotti's relation. A single permittivity is a mean over directions, and the single index and the reflectance follow from the mean electronic permittivity. The principal indices are listed lowest first, and the birefringence is their spread.", "Tensors have x along a and y in the plane of a and b, and a Born tensor is that of the atom at its site's listed position, with a row for each direction of the field. An element's sites are numbered in the structure's order.", "The structure's stability wasn't tested in HSE06.", "The values leave out spin–orbit coupling.", "The remaining notes are on the crystal's structure and ground state.", "r²SCAN puts Cu's and Ag's filled d levels too high, so such a compound's gap is typically 0.6 to 1.1 eV too narrow, and can close.", "With spin–orbit coupling a gap in r²SCAN is usually too narrow, so it needn't be nearer the real one than the gap without."], "caution": "Some of these results are doubtful; see the notes after them.", "values": {"electronic_permittivity": 5.48, "refractive_index": 2.34, "principal_refractive_indices": [2.146, 2.431, 2.431], "birefringence": 0.285, "reflectance_below_the_gap": 0.161, "electronic_polarisability_Å3_per_formula_unit": 27.4, "electronic_permittivity_tensor": [[5.91, 0, 0], [0, 5.91, 0], [0, 0, 4.61]], "born_charges_e": [{"site": "Ag", "mean": 0.95, "tensor": [[1.15, 0, 0], [0, 1.1, 0], [0, 0, 0.61]]}, {"site": "Ba", "mean": 2.99, "tensor": [[2.75, 0, 0], [0, 2.75, 0], [0, 0, 3.48]]}, {"site": "Sr", "mean": 2.99, "tensor": [[2.81, 0, 0], [0, 2.81, 0], [0, 0, 3.36]]}, {"site": "Te1", "mean": -2.1, "tensor": [[-2.42, 0, 0], [0, -2.42, 0], [0, 0, -1.47]]}, {"site": "Te2", "mean": -2.14, "tensor": [[-2.41, 0, 0], [0, -2.41, 0], [0, 0, -1.61]]}, {"site": "F", "mean": -1.83, "tensor": [[-1.62, 0, 0], [0, -1.36, 0], [0, 0, -2.5]]}]}, "structure": {"cell": {"a": 4.439, "c": 9.715}, "sites": [["Ag", "2c", 0.5, 0, 0], ["Ba", "1a", 0, 0, 0.3634], ["Sr", "1b", 0.5, 0.5, 0.6436], ["Te", "1a", 0, 0, 0.8091], ["Te", "1b", 0.5, 0.5, 0.1925], ["F", "2c", 0.5, 0, 0.5159]], "relaxed_in": "r²SCAN", "starting_structure": "a calculated one from the Open Quantum Materials Database"}, "ground_state": {"method": "r²SCAN", "program": "dft", "energy_above_hull_meV_per_atom": 7, "magnetic_order": "none"}, "notes_on_the_results": {"notes": ["Those differ slightly, which adds to the error of any difference between the runs, and can by itself fail a check.", "The field's k-mesh was a little too coarse. So HSE06's response is corrected by two thirds of the change that r²SCAN shows from that mesh to a converged one, since HSE06's electronic permittivity changed by about that share in our tests. Uncorrected, the mean electronic permittivity is 5.36."]}, "run_times": {"this_property": ["HSE06 single point (8 atoms, 32 k-points): 10 s on 16 vCPUs (Intel Xeon).", "HSE06 DFPT permittivity and Born charges with their ground state (8 atoms, 32 k-points): 3.3 min on 16 vCPUs (Intel Xeon).", "r²SCAN DFPT permittivity and Born charges with their ground state (8 atoms, 32 k-points): 84 s on 4 vCPUs (Intel Xeon).", "r²SCAN DFPT permittivity and Born charges with their ground state (8 atoms, 72 k-points, 200-point k-mesh for the density and further k-points of its own for the field's response): 92 s on 4 vCPUs (AMD EPYC).", "Together these used 67 vCPU-minutes."]}}